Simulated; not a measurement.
{"formula": "SrSiN2", "space_group": "P2_1/c", "property": "effective masses", "method": {"name": "r²SCAN without spin–orbit coupling or phonons, as the bare bands' conductivity masses, averaged over each edge's carriers at 300 K", "program": "The DFT code and BoltzTraP2 26.3.1", "known_error": "In our tests against HSE06 with spin–orbit coupling, r²SCAN's mean masses were 8% off for the electrons of 12 semiconductors and 13% off for the holes of nine, which were mostly too light."}, "notes": ["A carrier's mass is the harmonic mean over directions.", "The distance to the next band is the least at one k-point, among the states within 0.1 eV of the edge.", "Coordinates of k are in the reciprocal axes of the conventional cell.", "The remaining notes are on the crystal's structure and ground state.", "The gap in r²SCAN is typically 20 to 30% too narrow, by our tests."], "values": {"electron_mass_mₑ": 0.46, "electron_masses_by_direction_mₑ": {"at 2° from the normal to the bc plane": 0.34, "at 2° from c": 0.55, "along b": 0.59}, "electron_density_of_states_mass_mₑ": 0.46, "effective_density_of_conduction_states_at_300_K_per_cm3": 7.9e+18, "conduction_bottom_at": "Γ", "distance_to_the_next_conduction_band_eV": 0.49, "hole_mass_mₑ": 1.2, "hole_masses_by_direction_mₑ": {"along b": 0.81, "at 3° from c": 0.93, "at 3° from the normal to the bc plane": 7.6}, "hole_density_of_states_mass_mₑ": 1.7, "effective_density_of_valence_states_at_300_K_per_cm3": 5.5e+19, "valence_top_at": "zone-boundary point k = (0.5, 0, 0)", "distance_to_the_next_valence_band_eV": 0.13}, "structure": {"cell": {"a": 5.994, "b": 7.274, "c": 5.509, "beta": 113.49}, "sites": [["Sr", "4e", 0.1617, 0.0707, 0.3241], ["Si", "4e", 0.3926, 0.6413, 0.4343], ["N", "4e", 0.282, 0.7274, 0.1188], ["N", "4e", 0.2932, 0.0899, 0.9162]], "relaxed_in": "r²SCAN", "starting_structure": "a measured one from the Crystallography Open Database"}, "ground_state": {"method": "r²SCAN", "program": "dft", "energy_above_hull_meV_per_atom": 0, "magnetic_order": "none"}, "run_times": {"this_property": ["r²SCAN single point with band energies, 5 runs (16 atoms, 48 k-points): from 9 s (bands at 80 k-points) to 23 s (bands at 320 k-points) on 16 vCPUs (AMD EPYC), summing to 74 s.", "BoltzTraP2, band interpolation and Boltzmann transport (16 atoms, 4 bands, 586 irreducible k-points): 5 s on 4 vCPUs (AMD EPYC).", "Together these used 20 vCPU-minutes."]}}